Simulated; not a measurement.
{"formula": "CsSCN", "space_group": "Pnma", "property": "point defect", "of": {"defect": "Cl on S's site"}, "method": {"name": "DD-RSH-CAM supercell at one k-point, with the atoms held where r²SCAN+rVV10 left them after a search in PBEsol, and corrected for its size", "program": "VASP 6.6.1, with our DFT code for the band gap and the permittivities, and pydefect 0.10.1 for the correction", "known_error": "Seventeen donors' levels were 0.19 eV from measured ones on average, but the six deeper than 0.1 eV were 0.4 off and the worst 1.7."}, "notes": ["Charges from +1 to −1 were calculated, in a supercell of 48 atoms whose images lie 10.0 Å apart. There, at one mean-value k-point, away from Γ, VASP relaxed eleven defect structures with PBEsol, and then, with r²SCAN+rVV10, the best at each charge that the defect held. A relaxation stops, often at its first step in the second functional, once it is predicted to gain under 4 meV more in the first or 8 meV in the second, and that gain is counted. One that runs out of steps may have up to 50 meV left. The size correction (after Kumagai and Oba) uses a static permittivity of 4.4 to 5.7 by axis.", "Only the nearest neighbours are listed, so longer bonds may be left out.", "The remaining notes are on the crystal's structure and ground state.", "The gap in r²SCAN+rVV10 is typically 20 to 30% too narrow, by our tests."], "caution": "Some of these results are doubtful; see the notes after them.", "structure": {"cell": {"a": 7.885, "b": 6.186, "c": 8.346}, "sites": [["Cs", "4c", 0.1768, 0.25, 0.1094], ["C", "4c", 0.1697, 0.25, 0.5605], ["N", "4c", 0.2845, 0.25, 0.4698], ["S", "4c", 0.0153, 0.25, 0.6906]], "relaxed_in": "r²SCAN+rVV10", "starting_structure": "a calculated one from the Materials Project"}, "values": {"host_band_gap_eV": 7.31, "stable_charges": [1, -1], "transition_levels": [{"charges": "+1/-1", "above_valence_band_eV": 2.75, "below_conduction_band_eV": 4.57}]}, "ground_state": {"method": "r²SCAN+rVV10", "program": "our DFT code", "energy_above_hull_meV_per_atom": 9, "magnetic_order": "none"}, "notes_on_the_results": {"notes": ["VASP then ran DD-RSH-CAM on three of the defect's structures and on the perfect cell, with the atoms held. Those are the states that were stable in r²SCAN or might become so, and the hybrid hasn't tested any other charge. The valence-band top is the perfect cell's highest level, moved by r²SCAN's step from its k-point to the true top, and the gap of 7.3 eV is DD-RSH-CAM's by our DFT code. DD-RSH-CAM's share of exact exchange falls from 100% at short range to 36% at long range, which is the inverse of the crystal's electronic permittivity, and is half way between at 0.4 Å.", "As the Fermi level rises through the gap, the defect's charge goes from +1 to −1. (+1/−1) lies 2.75 eV above the valence-band top and 4.57 eV below the conduction-band bottom. It takes more than one electron at once (negative U), and there the charge 0 lies 0.52 eV higher.", "Counting from the valence-band top, the study from r²SCAN+rVV10's energies, in HSE06's gap of 5.4 eV, has (+1/−1) at 1.62 eV. That puts (+1/−1) 3.83 eV below HSE06's conduction-band bottom.", "At a charge of +1, it has 1 C at 1.61 Å, where S had 1 C at 1.63 Å. At a charge of −1, it has 2 C at 3.12 to 3.41 Å, 6 Cs at 3.24 to 3.98 Å and 2 N at 3.45 to 3.62 Å, where S had 2 C at 1.63 to 3.43 Å, 2 N at 2.81 to 3.37 Å and 2 Cs at 3.66 to 3.99 Å, and lies 0.5 Å off the site, and one C atom has moved 1.3 Å away from the defect's site.", "At a charge of −1, DD-RSH-CAM leaves a force of 1.7 eV/Å, net of any in the perfect cell, on an atom, so that state might gain up to some tenths of an eV by relaxing."]}, "run_times": {"this_property": ["Our DFT code, r²SCAN DFPT permittivity and Born charges with their ground state (16 atoms, 24 k-points, further k-points of its own for the field's response): 12 s on 16 vCPUs (AMD EPYC).", "Our DFT code, RPA@r²SCAN dielectric matrix at one q-point with its ground state (16 atoms, 2 k-points, 1,698 empty bands, 150 eV screening cutoff): 61 s on 16 vCPUs (AMD EPYC).", "Our DFT code, DD-RSH-CAM single point (16 atoms, 3×3×3 k-mesh): 59 s on 16 vCPUs (AMD EPYC).", "Our DFT code, DD-RSH-CAM's screened stand-in single point with band energies (16 atoms, 3×3×3 k-mesh, bands at 2 k-points): 1.9 min on 16 vCPUs (AMD EPYC).", "Our DFT code, r²SCAN single point, 2 runs (16 atoms): 10 s (24 k-points) and 18 s (96 k-points) on 4 vCPUs (AMD EPYC).", "Our DFT code, r²SCAN single point with band energies (16 atoms, 24 k-points, bands at 36 k-points): 7 s on 16 vCPUs (AMD EPYC).", "Our DFT code, r²SCAN single point with band energies, 2 runs (16 atoms, 24 k-points): 9 s (bands at 7 k-points) and 11 s (bands at 12 k-points) on 4 vCPUs (AMD EPYC).", "Our DFT code, HSE06 single point with band energies (16 atoms, 3×3×3 k-mesh, bands at 2 k-points): 81 s on 16 vCPUs (AMD EPYC).", "Our DFT code, r²SCAN single point with band energies (16 atoms, 54 k-points, bands at 4 k-points): 15 s on 4 vCPUs (AMD EPYC).", "Our DFT code, r²SCAN DFPT Γ-point phonons, permittivity and Born charges with their ground state (16 atoms, 24 k-points, further k-points of its own for the field's response): 32 s on 16 vCPUs (AMD EPYC).", "pydefect, finite-size charge corrections, 12 runs: 2 to 3 s each on 4 vCPUs, summing to 27 s.", "Its runs, timed or not, include those on the perfect crystal, and the semilocal search for the defect's structures."]}}